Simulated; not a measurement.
{"formula": "WMo3", "space_group": "Fm-3m", "property": "surface energy and work function", "of": {"face": "(1 1 1)", "terminations": ["Mo, with Mo at 0.91 Å and W at 1.82 Å beneath it as cut", "Mo, with W at 0.91 Å beneath it as cut"]}, "method": {"name": "r²SCAN on a slab", "program": "dft", "known_error": "In our r²SCAN tests, work functions were 0.2 eV too low on average and up to 0.7 (37 faces of 16 crystals), and five elements' mean surface energies within 21% of measurement; compounds' are untested."}, "notes": ["The surface stress is rough: in our test on one face of a metal, it went from 0.8 to 1.9 N/m with the mesh and the thickness.", "The cut breaks 40.6 Mo–Mo (2.73 to 3.16 Å) and 29.0 W–Mo (2.73 to 3.16 Å) bonds per nm², for the two new faces together.", "The slab's two sides differ, so its energy and stress are their means, and any pair of numbers is in the order of the terminations.", "The slab is bare and stoichiometric. A learned potential (PET-OMat) chose its cut and starting positions, from which r²SCAN relaxed it, with its middle held. A reconstruction may have been missed, and no other thickness was tried.", "The values leave out spin–orbit coupling."], "values": {"mean_surface_energy_J_per_m2": 3.33, "work_function_eV": [4.06, 4.11], "mean_tensile_surface_stress_averaged_over_directions_N_per_m": 2.2, "outer_atoms_move_out_from_slab_middle_A": [{"Mo": -0.27}, {"Mo": -0.26}]}, "structure": {"cell": {"a": 6.311}, "sites": [["W", "4a", 0, 0, 0], ["Mo", "4b", 0.5, 0.5, 0.5], ["Mo", "8c", 0.25, 0.25, 0.25]], "relaxed_in": "r²SCAN", "starting_structure": "a calculated one from the Open Quantum Materials Database", "slab": {"atoms": 16, "thickness_A": 14.6, "surface_cell": {"a": 4.46, "b": 4.46, "gamma": 120.0}}}, "ground_state": {"method": "r²SCAN", "program": "dft", "energy_above_hull_meV_per_atom": 1, "magnetic_order": "none"}, "notes_on_the_results": {"notes": ["Another cut of this face gives 3.42 J/m²."]}, "run_times": {"this_property": ["The learned potential PET-OMat, first guess at the structure, which DFT may not use (4 atoms): 7 s on 4 vCPUs (AMD EPYC).", "The learned potential PET-OMat, screening and relaxations of candidate slabs, 3 runs (at most 112 atoms): from 24 s (1 face) to 89 s (8 faces) on 16 vCPUs (AMD EPYC), summing to 2.4 min.", "r²SCAN relaxation in a fixed cell, 5 runs (cell with vacuum): from 85 s (16 atoms, 81 k-points, 5 steps) to 8.6 min (40 atoms, 45 k-points, 5 steps) on 16 vCPUs, summing to 20 min.", "r²SCAN single point, 7 runs: from 18 s (16 atoms, 169 k-points, cell with vacuum) to 2.6 min (40 atoms, 91 k-points, cell with vacuum) on 16 vCPUs, summing to 8.5 min.", "r²SCAN single point, 3 runs (4 atoms): from 56 s (3,042 k-points) to 1.8 min (3,510 k-points) on 4 vCPUs, summing to 3.8 min.", "Together these used 8.6 vCPU-hours.", "These runs were for 5 cuts of its faces together."]}}